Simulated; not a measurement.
{"formula": "C9H15NO4", "space_group": "P-1", "property": "effective masses", "method": {"name": "r²SCAN+rVV10 without spin–orbit coupling or phonons, as the bare bands' conductivity masses, averaged over each edge's carriers at 300 K", "program": "The DFT code and BoltzTraP2 26.3.1"}, "notes": ["A carrier's mass is the harmonic mean over directions.", "The distance to the next band is the least at one k-point, among the states within 0.1 eV of the edge.", "A density-of-states mass gives the effective density of states at 300 K, and can lie under the conductivity mass where a band isn't parabolic.", "Values are capped at 50 mₑ. A heavier mass is only rough, and the interpolation's noise can make it far too light.", "Coordinates of k are in the reciprocal axes of the conventional cell.", "The remaining notes are on the crystal's structure and ground state.", "In a crystal of molecules, the gap in r²SCAN+rVV10 was typically 35 to 45% narrower than by G₀W₀ in our tests."], "caution": "The crystal's structure or ground state is in some doubt; see the notes after the results.", "structure": {"cell": {"a": 6.215, "b": 8.517, "c": 9.077, "alpha": 100.28, "beta": 100.17, "gamma": 92.9}, "sites": [["C", "2i", 0.0207, 0.3441, 0.2921], ["C", "2i", 0.0999, 0.2231, 0.3705], ["C", "2i", 0.1207, 0.6946, 0.8505], ["C", "2i", 0.1056, 0.5139, 0.3481], ["C", "2i", 0.2004, 0.9498, 0.7892], ["C", "2i", 0.2328, 0.1207, 0.8752], ["C", "2i", 0.2896, 0.7533, 0.2881], ["C", "2i", 0.3756, 0.9079, 0.6953], ["C", "2i", 0.4293, 0.4931, 0.2195], ["H", "2i", -0.0251, 0.5938, 0.3596], ["H", "2i", 0.1014, 0.1444, 0.9393], ["H", "2i", 0.1289, 0.5593, 0.1351], ["H", "2i", 0.1491, 0.8113, 0.3212], ["H", "2i", 0.2317, 0.2015, 0.7943], ["H", "2i", 0.2173, 0.5288, 0.4577], ["H", "2i", 0.352, 0.7826, 0.6388], ["H", "2i", 0.367, 0.9827, 0.609], ["H", "2i", 0.3909, 0.1402, 0.9532], ["H", "2i", 0.3326, 0.797, 0.1908], ["H", "2i", 0.3818, 0.3652, 0.1852], ["H", "2i", 0.4282, 0.7737, 0.3829], ["H", "2i", 0.5377, 0.9297, 0.7685], ["H", "2i", 0.4539, 0.4804, 0.6728], ["H", "2i", 0.4995, 0.5365, 0.1314], ["O", "2i", 0.0111, 0.0691, 0.3075], ["O", "2i", 0.1687, 0.5987, 0.937], ["O", "2i", 0.2054, 0.85, 0.9026], ["O", "2i", 0.2436, 0.2403, 0.4857], ["N", "2i", 0.2315, 0.5781, 0.2403]], "relaxed_in": "r²SCAN+rVV10", "starting_structure": "a measured one from the Crystallography Open Database"}, "values": {"electron_mass_mₑ": 13, "electron_masses_by_direction_mₑ": {"at 9° from c": 5.0, "at 22° from the normal to the ac plane": 44, "at 15° from the normal to the bc plane": "over 50"}, "electron_density_of_states_mass_mₑ": 13, "effective_density_of_conduction_states_at_300_K_per_cm3": 1.2e+21, "conduction_bottom_at": "zone-boundary point k = (0.5, −0.5, 0)", "distance_to_the_next_conduction_band_eV": 0.01, "hole_mass_mₑ": 15, "hole_masses_by_direction_mₑ": {"at 6° from a": 6.2, "at 13° from the normal to the ab plane": 32, "at 2° from the normal to the ac plane": "over 50"}, "hole_density_of_states_mass_mₑ": 12, "effective_density_of_valence_states_at_300_K_per_cm3": 1e+21, "valence_top_at": "zone-boundary point k = (0, 0.5, 0)", "distance_to_the_next_valence_band_eV": 0.02}, "ground_state": {"method": "r²SCAN+rVV10", "program": "dft", "energy_above_hull_meV_per_atom": 152, "magnetic_order": "none"}, "notes_on_the_results": {"notes": ["Electrons, whose edge lies at the zone-boundary point k = (0.5, −0.5, 0): 4.95 mₑ at 9° from c, 44.1 at 22° from the normal to the ac plane and 98 at 15° from the normal to the bc plane, with a harmonic mean of 12.8. Their density-of-states mass, with all bands and valleys, is 13.3 mₑ. At the edge's own wavevector, the next band lies 0.18 eV higher. Among the states within 0.1 eV of the edge, that vertical distance falls to about 0.01 eV.", "Holes, whose edge lies at the zone-boundary point k = (0, 0.5, 0): 6.19 mₑ at 6° from a, 32.3 at 13° from the normal to the ab plane and 91 at 2° from the normal to the ac plane, with a harmonic mean of 14.8. Their density-of-states mass, with all bands and valleys, is 11.7 mₑ. At the edge's own wavevector, the next band lies 0.06 eV lower. Among the states within 0.1 eV of the edge, that vertical distance falls to about 0.02 eV.", "The remaining notes are on the crystal's structure and ground state.", "Its volume ends 9% smaller and its cell's a ends 8% shorter than in the measured structure from which it began. The calculation leaves out thermal and zero-point expansion."], "on_the_method": {"known_error": "We have no test on crystals of molecules or on bands as narrow as its electrons' and holes', whose masses depend strongly on the functional, and whose real carriers often hop as small polarons."}}, "run_times": {"this_property": ["r²SCAN+rVV10 single point with band energies, 5 runs (58 atoms, 24 k-points): from 9 s (bands at 2 k-points) to 51 s (bands at 320 k-points) on 16 vCPUs, summing to 2.7 min.", "BoltzTraP2, band interpolation and Boltzmann transport (58 atoms, 4 bands, 328 irreducible k-points): 3 s on 4 vCPUs (AMD EPYC).", "Together these used 43 vCPU-minutes."]}}